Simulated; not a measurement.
{"formula": "La2GdSb3", "space_group": "P-3m1", "property": "relaxed structure and formation energy", "method": {"name": "r²SCAN+rVV10", "program": "dft"}, "notes": ["A learned potential took the relaxation's first steps, and DFT finished it. No distortion of lower symmetry was looked for, except any that an order of spins or orbitals brings, so the crystal may be unstable against one.", "The values with spin–orbit coupling rest on a further run, with no atom moved and the spins started along c. All the others leave it out.", "The hull is built from a list of measured and predicted phases of these elements, in the same method. Most of those were relaxed by a learned potential and then loosely by DFT, which in a few left the potential's cell as it was.", "The states at the Fermi level are averaged over about 0.1 eV.", "A label such as Sb1 counts that element's sites, in the structure's order.", "The formation energy is relative to double hcp La, ferromagnetic hcp Gd and rhombohedral Sb.", "Our list of phases has no other structure of this formula, so none was compared."], "caution": "Some of these results are doubtful; see the notes after them.", "structure": {"cell": {"a": 4.55, "c": 11.141}, "sites": [["La", "2d", "1/3", "2/3", 0.3282], ["Gd", "1a", 0, 0, 0], ["Sb", "1b", 0, 0, 0.5], ["Sb", "2d", "1/3", "2/3", 0.8433]], "relaxed_in": "r²SCAN+rVV10", "before_relaxation": {"source": "a calculated one from the Open Quantum Materials Database", "space_group": "P-3m1", "cell": {"a": 4.556, "c": 11.178}, "sites": [["La", "2d", "1/3", "2/3", 0.3284], ["Gd", "1a", 0, 0, 0], ["Sb", "1b", 0, 0, 0.5], ["Sb", "2d", "1/3", "2/3", 0.8425]]}}, "values": {"formation_energy_eV_per_atom": -1.458, "energy_above_hull_meV_per_atom": 6, "cohesive_energy_eV_per_atom": 4.98, "band_gap_eV": 0.0, "states_at_fermi_level_per_eV_per_atom": 0.09, "unenhanced_sommerfeld_coefficient_mJ_per_K2_per_mol_of_atoms": 0.21, "density_g_per_cm3": 6.65, "volume_Å3_per_atom": 33.29, "magnetic_order": "ferromagnetic", "kind_of_order_is_decided_in_this_method": false, "net_moment_μB_per_formula_unit": 6.99, "formation_energy_with_spin_orbit_eV_per_atom": -1.464, "band_gap_with_spin_orbit_eV": 0.0, "states_at_fermi_level_with_spin_orbit_per_eV_per_atom": 0.11, "dimensions_of_bonding": 3, "is_polar": false, "nearest_neighbours_Å": {"Gd–Sb": 3.15, "La–Sb": 3.25}, "neighbours": {"La": "6 Sb at 3.25 Å [octahedron]", "Gd": "6 Sb at 3.15 Å [octahedron]", "Sb1": "6 La at 3.25 Å [octahedron]", "Sb2": "3 Gd at 3.15 Å and 3 La at 3.25 Å"}, "lowest_mixture_of_other_formulas": [{"formula": "LaSb", "space_group": "Fm-3m", "share_of_atoms": 0.667, "formation_energy_eV_per_atom": -1.52, "structure_is_from": "the Materials Project"}, {"formula": "GdSb", "space_group": "Fm-3m", "share_of_atoms": 0.333, "formation_energy_eV_per_atom": -1.355, "structure_is_from": "the Materials Project"}], "energy_above_that_mixture_meV_per_atom": 6}, "notes_on_the_results": {"notes": ["The magnetic order is undecided, since the lowest states are too close to rank with confidence.", "It has no gap, as the valence and conduction bands overlap, by at least 0.53 eV.", "With spin–orbit coupling it has no gap, as the valence and conduction bands, of both spins together, overlap by at least 0.72 eV. Without it there is none, as they overlap by at least 0.53 eV. The two overlaps come from different k-points, so a change in them needn't all be the coupling's.", "r²SCAN+rVV10 can choose the wrong magnetic order in a metal."], "on_the_method": {"known_error": "On compounds with a large volume per atom in our tests, it missed measured formation enthalpies by 0.06 eV per atom and volumes by 1.7% on average. Its competing phases and elements may have used any of our builds. Put on one zero, their energies agreed within 0.13 meV per atom in nine of ten, but about one magnetic run in fifty ended in another state."}}, "run_times": {"relaxation_and_ground_state": ["The learned potential PET-OMat, first guess at the structure, which DFT may not use (6 atoms): 8 s on 4 vCPUs (AMD EPYC).", "r²SCAN+rVV10 single point, 3 runs (6 atoms, spin-polarised): from 11 s (50 k-points) to 23 s (256 k-points, light settings) on 4 vCPUs (Intel Xeon), summing to 49 s.", "r²SCAN+rVV10 single point, 6 runs (spin-polarised): from 12 s (12 atoms, 128 k-points, light settings) to 32 s (6 atoms, 576 k-points) on 16 vCPUs, summing to 2.0 min.", "r²SCAN+rVV10 relaxation (6 atoms, 243 k-points, spin-polarised, 4 steps): 18 s on 16 vCPUs (Intel Xeon).", "r²SCAN+rVV10 single point with band energies, 3 runs (6 atoms, 576 k-points, spin-polarised): from 19 s (bands at 9 k-points) to 55 s (bands at 139 k-points) on 16 vCPUs, summing to 98 s.", "r²SCAN+rVV10 single point with density of states (6 atoms, 144 k-points, 1,152-point k-mesh for the density of states, spin-polarised): 14 s on 16 vCPUs (Intel Xeon).", "r²SCAN+rVV10+SOC single point with density of states (6 atoms, 144 k-points, 1,152-point k-mesh for the density of states): 34 s on 16 vCPUs (Intel Xeon).", "r²SCAN+rVV10+SOC single point with band energies (6 atoms, 144 k-points, bands at 10 k-points): 19 s on 16 vCPUs (Intel Xeon).", "Together these used 84 vCPU-minutes."]}}